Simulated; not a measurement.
{"formula": "ZnTiTeO6", "space_group": "P-31c", "property": "dielectric response", "method": {"name": "r²SCAN perturbation theory, at 0 K", "program": "dft", "known_error": "In our tests against measurements, in r²SCAN, electronic permittivities under 5, in transition metals' compounds, were typically 10% off (4 crystals), and static ones from 20 to 40 were 16% off (20, mostly measured at room temperature)."}, "notes": ["The indices and the reflectance, at normal incidence, hold well below the gap and above the vibrations, and the polarisability is by Clausius and Mossotti's relation. A single permittivity is a mean over directions, and the single index and the reflectance follow from the mean electronic permittivity. The principal indices are listed lowest first, and the birefringence is their spread.", "Tensors have x along a and y in the plane of a and b, and a Born tensor is that of the atom at its site's listed position, with a row for each direction of the field.", "The listed frequencies are harmonic, at Γ and transverse, with each degenerate set given once. Stability away from Γ wasn't calculated.", "The values leave out spin–orbit coupling.", "The remaining notes are on the crystal's structure and ground state.", "The gap in r²SCAN is typically 20 to 30% too narrow, by our tests."], "caution": "Some of these results are doubtful; see the notes after them.", "structure": {"cell": {"a": 5.08, "c": 8.959}, "sites": [["Zn", "2b", 0, 0, 0], ["Ti", "2c", "1/3", "2/3", 0.25], ["Te", "2d", "2/3", "1/3", 0.25], ["O", "12i", 0.0056, 0.3578, 0.6334]], "relaxed_in": "r²SCAN", "starting_structure": "a calculated one from the Alexandria database"}, "values": {"static_permittivity": 22.1, "electronic_permittivity": 4.71, "ionic_permittivity": 17.4, "refractive_index": 2.17, "principal_refractive_indices": [1.948, 2.273, 2.273], "birefringence": 0.324, "reflectance_below_the_gap": 0.136, "electronic_polarisability_Å3_per_formula_unit": 13.2, "static_permittivity_tensor": [[22.3, 0, 0], [0, 22.3, 0], [0, 0, 21.6]], "electronic_permittivity_tensor": [[5.17, 0, 0], [0, 5.17, 0], [0, 0, 3.8]], "born_charges_e": [{"site": "Zn", "mean": 2.82, "tensor": [[2.66, 0.12, 0], [-0.12, 2.66, 0], [0, 0, 3.12]]}, {"site": "Ti", "mean": 5.26, "tensor": [[6.18, 0, 0], [0, 6.18, 0], [0, 0, 3.41]]}, {"site": "Te", "mean": 5.07, "tensor": [[6.01, 0, 0], [0, 6.01, 0], [0, 0, 3.19]]}, {"site": "O", "mean": -2.19, "tensor": [[-3.05, -0.47, 0.54], [-0.37, -1.91, -0.32], [0.49, -0.44, -1.62]]}], "infrared_active_frequencies_cm-1": [89, 119, 138, 150, 231, 275, 318, 364, 450, 503, 513, 586, 602, 669], "permittivity_that_each_adds": [4.36, 0.71, 2.6, 0.87, 0.02, 0.0, 5.17, 0.09, 2.05, 0.66, 0.41, 0.08, 0.28, 0.06], "other_optical_frequencies_cm-1": [71, 97, 160, 183, 283, 317, 336, 369, 370, 401, 459, 492, 530, 568, 646, 648, 654, 679, 680, 722], "highest_polar_longitudinal_frequency_cm-1": 742}, "ground_state": {"method": "r²SCAN", "program": "dft", "energy_above_hull_meV_per_atom": 44, "magnetic_order": "none"}, "notes_on_the_results": {"notes": ["The k-mesh may be coarse for the vibrations. It wasn't refined further, since a small error in their forces would change the static permittivity by under 4%.", "Of the 17.4 that the ions add to the mean permittivity, 5.17 comes from the vibration at 318 cm⁻¹ (kinetic energy 72% O and 20% Ti), 4.36 from that at 89 cm⁻¹ (35% Te, 34% Zn and 27% Ti) and 2.60 from that at 138 cm⁻¹ (81% Zn). The polar vibrations' mean frequency, weighted by what each adds and taken over inverse squares, is 144 cm⁻¹.", "The lowest optical vibration's kinetic energy is 49% Te, 34% O and 18% Ti, and the highest one's 75% O, 13% Te and 12% Ti.", "The structure's symmetry forbids piezoelectricity."]}, "run_times": {"this_property": ["r²SCAN DFPT Γ-point phonons, permittivity and Born charges with their ground state (18 atoms, 48 k-points, further k-points of its own for the field's response): 31 s on 16 vCPUs (Intel Xeon)."]}}